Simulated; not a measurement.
{"formula": "VPO4", "space_group": "P6_3mc", "property": "relaxed structure and formation energy", "method": {"name": "r²SCAN+U (U = 1 eV on V)", "program": "dft", "known_error": "On oxides and halides with a U in our tests, it missed measured formation enthalpies by 0.03 eV per atom and volumes by 1% on average. Its competing phases and elements may have used any of our builds. Put on one zero, their energies agreed within 0.13 meV per atom in nine of ten, but about one magnetic run in fifty ended in another state."}, "notes": ["A learned potential took the relaxation's first steps, and DFT finished it. No distortion of lower symmetry was looked for, except any that an order of spins or orbitals brings, so the crystal may be unstable against one.", "The hull is built from a list of measured and predicted phases of these elements, in the same method. Most of those were relaxed by a learned potential and then loosely by DFT, which in a few left the potential's cell as it was.", "The energies of the metals with a U, and of O₂, F₂ and Cl₂, each have a shift that is fitted to measured formation enthalpies.", "A label such as O1 counts that element's sites, in the structure's order.", "The formation energy is relative to V's fitted energy, black P (measured enthalpies usually start from red P or else from white P, which lies higher) and O₂'s fitted energy.", "Its gap is called direct or indirect in the zone of the magnetic cell, which is twice as large as the crystal's primitive cell and folds its bands.", "In our tests on oxides, the gap in r²SCAN with a U missed measured ones by 0.5 eV on average, and was about as often too wide as too narrow.", "r²SCAN+U can choose the wrong magnetic order, or give one to a crystal that really has none."], "caution": "Some of these results are doubtful; see the notes after them.", "structure": {"cell": {"a": 5.55, "c": 9.045}, "sites": [["V", "2b", "1/3", "2/3", 0], ["P", "2b", "1/3", "2/3", 0.3754], ["O", "2b", "1/3", "2/3", 0.2069], ["O", "6c", 0.4829, 0.5171, 0.4316]], "relaxed_in": "r²SCAN+U (U = 1 eV on V)", "before_relaxation": {"source": "a calculated one from the Open Quantum Materials Database", "space_group": "P6_3mc", "cell": {"a": 5.557, "c": 9.078}, "sites": [["V", "2b", "1/3", "2/3", 0], ["P", "2b", "1/3", "2/3", 0.3748], ["O", "2b", "1/3", "2/3", 0.207], ["O", "6c", 0.4826, 0.5174, 0.4307]]}}, "values": {"formation_energy_eV_per_atom": -2.417, "energy_above_hull_meV_per_atom": 157, "band_gap_eV": 2.17, "gap_is_direct": false, "least_direct_gap_eV": 2.2, "density_g_per_cm3": 2.01, "volume_Å3_per_atom": 20.11, "magnetic_order": "antiferromagnetic", "kind_of_order_is_decided_in_this_method": true, "net_moment_μB_per_formula_unit": 0.0, "dimensions_of_bonding": 3, "is_polar": true, "nearest_neighbours_Å": {"P–O": 1.52, "V–O": 1.87}, "neighbours": {"V": "4 O at 1.87 Å [VO₄ tetrahedron]", "P": "4 O at 1.52 Å", "O1": "1 P at 1.52 Å and 1 V at 1.87 Å (P–O–V 180°)", "O2": "1 P at 1.52 Å and 1 V at 1.87 Å (P–O–V 180°)"}, "lowest_mixture_of_other_formulas": [{"formula": "V4(P2O7)3", "space_group": "Pnma", "share_of_atoms": 0.646, "formation_energy_eV_per_atom": -2.512, "structure_is_from": "the Materials Project"}, {"formula": "V4O3(PO4)2", "space_group": "P-1", "share_of_atoms": 0.354, "formation_energy_eV_per_atom": -2.559, "structure_is_from": "our own calculations"}], "energy_above_that_mixture_meV_per_atom": 112}, "measured": ["Measured on VPO4 (Cmcm): volume 10.65 Å³/atom (diffraction)."], "notes_on_the_results": {"notes": ["The lowest orders that were compared lie within 1 meV per magnetic atom of each other, so in this method the crystal would order only below about 10 K, if at all, unless other pairs of spins couple more strongly.", "Through its 4 O, V shares corners with 4 P. Through its 4 O, P shares corners with 4 V.", "The crystal lies 157 meV per atom above another structure of this formula, a measured one (COD 8103857) in space group Cmcm. That structure has a formation energy of −2.574 eV per atom and 10.8 Å³ per atom, and is listed with 12 atoms in its primitive cell. On its own mesh of k-points, that structure's gap is 1.7 eV in r²SCAN+U (a full calculation may find another magnetic order, and a gap that differs by about 1 eV).", "Occupations of the d shells' natural orbitals, out of 1 for each spin, with U = 1 eV on V: V, majority 0.98 × 2, 0.18 × 3 and minority 0.15 × 3, 0.10 × 2.", "The electrons with a U may settle in several states, and this is the lowest that a search found in this cell."]}, "run_times": {"relaxation_and_ground_state": ["The learned potential PET-OMat, first guess at the structure, which DFT may not use (12 atoms): 8 s on 4 vCPUs (AMD EPYC).", "r²SCAN+U single point, 13 runs: from 8 s (12 atoms, 48 k-points, light settings) to 45 s (12 atoms, 192 k-points, spin-polarised) on 4 vCPUs (Intel Xeon), summing to 5.2 min.", "r²SCAN+U single point, 2 runs (24 atoms, spin-polarised): 13 s (32 k-points, light settings) and 33 s (96 k-points) on 16 vCPUs (Intel Xeon).", "r²SCAN+U search for the lowest filling of the orbitals, 2 runs (spin-polarised, light settings): 21 s (24 atoms, 8 k-points) and 63 s (12 atoms, 18 k-points) on 4 vCPUs (Intel Xeon).", "r²SCAN+U relaxation (12 atoms, 48 k-points, spin-polarised, 5 steps): 33 s on 4 vCPUs (Intel Xeon).", "r²SCAN+U single point with band energies, 3 runs (24 atoms, 96 k-points, spin-polarised): from 40 s (bands at 26 k-points) to 56 s (bands at 57 k-points) on 16 vCPUs (Intel Xeon), summing to 2.3 min.", "Together these used 79 vCPU-minutes."]}}